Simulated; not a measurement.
{"material": "TiSb2", "space_group": "I4/mcm (140)", "method": "Plane-wave PAW DFT in our DFT code, on a perfect, fully ordered crystal, which may really be disordered, or stable only at another pressure or temperature. The main method, r²SCAN, relaxed it at 0 K within its space group, and searched its primitive cell for a lower electronic or magnetic state. Its Fermi surface is in r²SCAN, PBEsol, LAK (the meta-GGA of Lebeda, Aschebrock and Kümmel), HSE06 and r²SCAN with spin–orbit coupling, all from that structure and any moments, with no further search. Spin–orbit coupling is left out unless it's named. The interpolated bands were cut into sheets at a row of energies, for a thermal mean at 295 K, and Chambers's formula was summed over the electrons' semiclassical orbits on them, without magnetic breakdown. Except in any section on phonons, the scattering isn't calculated. Every state is assumed to have either the same mean free path λ or the same relaxation time, whose size then cancels from the weak-field Hall coefficient.", "definitions": "The Hall tensor R is that of E = (R B) × J, and is negative for electrons. Its mean is a third of its trace. The Hall density is 1/|eR|, from that mean, and counts the carriers only for a single round pocket. ρλ is the resistivity times an equal path, and its mean is that of the mean conductivity. The Hall mobility is the size of the mean R over the mean resistivity, so in an anisotropic metal it mixes directions. It's left out where the anisotropy is extreme, or puts it above the mobility for every choice of axes. The ballistic conductance is per area of the named plane. x lies along a, y in the plane of a and b, and z at right angles to both.", "tests": "Our tests, as shares of a Hall tensor's largest component (or of 0.5e-10 m³/C, if that is more), for assumed scattering: in the main method, finer meshes and sheets moved about 4,000 metals' tensors at 0 K by a median 0.3%, about one in 100 by over 10%, and the worst by 56%. Our own sum over the triangles stands in for the orbits where the usual sheets failed, where ρλ differs over tenfold between directions, or where the tensors at 0 and 295 K lie very far apart. In PBEsol, VASP with BoltzTraP2 repeated 131 cells of up to 8 atoms within a median 2.5% for equal paths and 5% for equal times, though a tenth were over about 20% off, and the worst 73%. The finer settings moved the mean transverse magnetoresistance at 100 T nm by a median 0.3% of itself and up to 20%, where it's over 0.001%. HSE06's k-mesh is twice as coarse as the others', and neither it nor the phonons' meshes were tested.", "lab_check": "Our Hall coefficients missed their lab check, which was fixed beforehand for equal paths. In 15 nonmagnetic compounds at room temperature, two of them silicides and none an aluminide, the main method's differed from the measured ones by a median 59%, with one sign wrong, and 5 of 14 elements' signs were wrong too. For equal times the compounds' differed by 57%, with no sign wrong. With the phonons' own scattering they differed by 39%, with no sign wrong, in the 14 that gave a value. Most of the measurements are of films or were read off figures, and three doubtful ones were left out. Other studies of three of our worst misses, which we looked for only afterwards, differ from those used by up to tenfold and lie nearer to ours, so these figures may overstate our errors up to twofold.", "with_the_phonons'_scattering": "Its phonons weren't calculated, so its stability is unchecked too.", "Hall_coefficient_at_295_K_for_assumed_scattering_1e-10_m3_C": {"r²SCAN": {"equal_mean_free_paths": {"field along a": -77.9, "field along c": 32.6, "mean": -41.1}, "equal_relaxation_times": {"field along a": -65.8, "field along c": 40.5, "mean": -30.4}}, "PBEsol": {"equal_mean_free_paths": {"field along a": -60.0, "field along c": 21.0, "mean": -33.0}, "equal_relaxation_times": {"field along a": -52.6, "field along c": 40.8, "mean": -21.5}}, "LAK": {"equal_mean_free_paths": {"field along a": -70.7, "field along c": 28.0, "mean": -37.8}, "equal_relaxation_times": {"field along a": -60.9, "field along c": 37.3, "mean": -28.2}}, "HSE06": {"equal_mean_free_paths": {"field along a": -84.1, "field along c": 32.7, "mean": -45.2}, "equal_relaxation_times": {"field along a": -69.8, "field along c": 37.7, "mean": -34.0}}, "r²SCAN with spin–orbit coupling": {"equal_mean_free_paths": {"field along a": -66.6, "field along c": 29.5, "mean": -34.6}, "equal_relaxation_times": {"field along a": -53.4, "field along c": 41.2, "mean": -21.9}}}, "its_mean_for_equal_paths": {"sign": "All 5 methods with a value have it negative, though they share that assumption.", "range_across_methods_1e-10_m3_C": 12.2, "as_percent_of_their_mean_size": 32.0}, "from_that_mean": {"r²SCAN": {"sign": "as of electrons", "Hall_density_1e22_per_cm3": 0.152, "Hall_density_per_atom": 0.033, "Hall_mobility_for_each_nm_of_path_cm2_V_s": 5.63}, "PBEsol": {"sign": "as of electrons", "Hall_density_1e22_per_cm3": 0.189, "Hall_density_per_atom": 0.041, "Hall_mobility_for_each_nm_of_path_cm2_V_s": 4.64}, "LAK": {"sign": "as of electrons", "Hall_density_1e22_per_cm3": 0.165, "Hall_density_per_atom": 0.0358, "Hall_mobility_for_each_nm_of_path_cm2_V_s": 5.32}, "HSE06": {"sign": "as of electrons", "Hall_density_1e22_per_cm3": 0.138, "Hall_density_per_atom": 0.03, "Hall_mobility_for_each_nm_of_path_cm2_V_s": 6.41}, "r²SCAN with spin–orbit coupling": {"sign": "as of electrons", "Hall_density_1e22_per_cm3": 0.18, "Hall_density_per_atom": 0.0391, "Hall_mobility_for_each_nm_of_path_cm2_V_s": 4.8}}, "by_band_in_r²SCAN_for_equal_paths": {"about": "The bands near the Fermi level, upwards in energy, but for those with next to no part. Two that a screw axis sticks together on a face of the zone count as one.", "bands": [{"percent_of_the_conductivity": 0.0, "part_of_the_mean_Hall_coefficient_1e-10_m3_C": 0.08}, {"percent_of_the_conductivity": 0.2, "part_of_the_mean_Hall_coefficient_1e-10_m3_C": 0.685}, {"percent_of_the_conductivity": 35.9, "part_of_the_mean_Hall_coefficient_1e-10_m3_C": 26.6}, {"percent_of_the_conductivity": 63.7, "part_of_the_mean_Hall_coefficient_1e-10_m3_C": -68.1}, {"percent_of_the_conductivity": 0.2, "part_of_the_mean_Hall_coefficient_1e-10_m3_C": -0.312}]}, "magnetoresistance": {"about": "The rise of the resistivity in a field, in % and to no finer than 0.001, for equal paths. It depends only on the field times the path. A mean is over fields and currents along x, y and z. These values have no lab check.", "transverse_mean": {"r²SCAN": {"100 T nm": 3.2, "1000 T nm": 100.0}, "PBEsol": {"100 T nm": 3.5, "1000 T nm": 110.0}, "LAK": {"100 T nm": 3.3, "1000 T nm": 100.0}, "HSE06": {"100 T nm": 2.6, "1000 T nm": 97.0}, "r²SCAN with spin–orbit coupling": {"100 T nm": 2.6, "1000 T nm": 97.0}}, "longitudinal_mean": {"r²SCAN": {"100 T nm": 2.6, "1000 T nm": 42.0}, "PBEsol": {"100 T nm": 2.6, "1000 T nm": 41.0}, "LAK": {"100 T nm": 2.5, "1000 T nm": 41.0}, "HSE06": {"100 T nm": 2.3, "1000 T nm": 40.0}, "r²SCAN with spin–orbit coupling": {"100 T nm": 1.8, "1000 T nm": 35.0}}, "in_r²SCAN_at_100_T_nm": {"field along x": {"current along x": 3.5, "current along y": 2.8, "current along z": 5.2}, "field along y": {"current along x": 2.8, "current along y": 3.5, "current along z": 5.2}, "field along z": {"current along x": 1.7, "current along y": 1.7, "current along z": 0.67}}}, "Fermi_surface": {"r²SCAN": {"rho_lambda_1e-16_ohm_m2": {"along a": 82.0, "along c": 59.7, "mean": 73.0}, "mean_speed_1e5_m_s": 3.87, "ballistic_conductance_1e15_S_m2": {"(001)": 0.113, "(100)": 0.0941, "(110)": 0.0929, "(101)": 0.108, "(111)": 0.107}}, "PBEsol": {"rho_lambda_1e-16_ohm_m2": {"along a": 79.3, "along c": 58.9, "mean": 71.1}, "mean_speed_1e5_m_s": 3.45, "ballistic_conductance_1e15_S_m2": {"(001)": 0.116, "(100)": 0.098, "(110)": 0.0963, "(101)": 0.11, "(111)": 0.109}}, "LAK": {"rho_lambda_1e-16_ohm_m2": {"along a": 77.6, "along c": 60.9, "mean": 71.1}, "mean_speed_1e5_m_s": 3.9, "ballistic_conductance_1e15_S_m2": {"(001)": 0.112, "(100)": 0.0981, "(110)": 0.0978, "(101)": 0.109, "(111)": 0.109}}, "HSE06": {"rho_lambda_1e-16_ohm_m2": {"along a": 79.8, "along c": 57.2, "mean": 70.5}, "mean_speed_1e5_m_s": 4.87, "ballistic_conductance_1e15_S_m2": {"(001)": 0.116, "(100)": 0.0962, "(110)": 0.0951, "(101)": 0.112, "(111)": 0.111}}, "r²SCAN with spin–orbit coupling": {"rho_lambda_1e-16_ohm_m2": {"along a": 80.4, "along c": 59.6, "mean": 72.0}, "mean_speed_1e5_m_s": 3.71, "ballistic_conductance_1e15_S_m2": {"(001)": 0.113, "(100)": 0.0953, "(110)": 0.095, "(101)": 0.109, "(111)": 0.108}}}, "at_0_K": {"Hall_coefficient_1e-10_m3_C": {"r²SCAN": {"equal_mean_free_paths": {"field along a": -97.3, "field along c": 32.6, "mean": -54.0}, "equal_relaxation_times": {"field along a": -77.4, "field along c": 42.8, "mean": -37.3}}, "PBEsol": {"equal_mean_free_paths": {"field along a": -65.7, "field along c": 31.3, "mean": -33.4}, "equal_relaxation_times": {"field along a": -61.5, "field along c": 46.1, "mean": -25.6}}, "LAK": {"equal_mean_free_paths": {"field along a": -72.6, "field along c": 42.3, "mean": -34.3}, "equal_relaxation_times": {"field along a": -67.4, "field along c": 40.6, "mean": -31.4}}, "HSE06": {"equal_mean_free_paths": {"field along a": -103.0, "field along c": 32.5, "mean": -58.0}, "equal_relaxation_times": {"field along a": -81.1, "field along c": 37.9, "mean": -41.4}}, "r²SCAN with spin–orbit coupling": {"equal_mean_free_paths": {"field along a": -61.4, "field along c": 43.0, "mean": -26.6}, "equal_relaxation_times": {"field along a": -59.5, "field along c": 44.6, "mean": -24.8}}}, "largest_change_of_a_component_with_finer_meshes_and_sheets_in_r²SCAN": {"equal_mean_free_paths": {"1e-10_m3_C": 0.068, "percent_of_the_largest_component": 0.1}, "equal_relaxation_times": {"1e-10_m3_C": 0.056, "percent_of_the_largest_component": 0.1}}}, "copper_calculated_likewise": {"Hall_coefficient_at_295_K_1e-10_m3_C": {"with_the_phonons'_scattering": {"r²SCAN": -0.399, "PBEsol": -0.389, "RPBE": -0.477}, "equal_mean_free_paths": {"r²SCAN": -0.357, "PBEsol": -0.358, "LAK": -0.35, "HSE06": -0.375}, "equal_relaxation_times": {"r²SCAN": -0.452, "PBEsol": -0.453, "LAK": -0.444, "HSE06": -0.472}}, "transverse_magnetoresistance_at_100_T_nm_percent": {"r²SCAN": 0.027, "PBEsol": 0.027, "LAK": 0.027, "HSE06": 0.028}}, "structure_in_r²SCAN": {"conventional_cell": {"lengths_A": [6.6967, 6.6967, 5.8016], "angles_deg": [90.0, 90.0, 90.0]}, "primitive_vectors_A": [[-3.3483, 3.3483, 2.9008], [3.3483, -3.3483, 2.9008], [3.3483, 3.3483, -2.9008]], "fractional_sites": [["Ti", 0.25, 0.25, 0.0], ["Ti", 0.75, 0.75, 0.0], ["Sb", 0.6518, 0.1518, 0.8036], ["Sb", 0.3482, 0.8482, 0.1964], ["Sb", 0.1518, 0.3482, 0.5], ["Sb", 0.8482, 0.6518, 0.5]]}, "run_times": ["r²SCAN relaxation of the crystal, with a search for lower electronic states, in our DFT code (6 atoms): 220 s on 32 vCPUs (AMD EPYC 9755).", "r²SCAN Fermi sheets at 295 K, with their orbits in a magnetic field, in our DFT code (6 atoms): 162 s on 16 vCPUs (AMD EPYC).", "r²SCAN Fermi sheets at 0 K, with their orbits in a magnetic field, in our DFT code, 2 runs (6 atoms): 18 to 75 s each on 16 vCPUs (Intel Xeon).", "PBEsol Fermi sheets at 295 K, with their orbits in a magnetic field, in our DFT code (6 atoms): 151 s on 16 vCPUs (Intel Xeon).", "PBEsol Fermi sheets at 0 K, with their orbits in a magnetic field, in our DFT code (6 atoms): 30 s on 16 vCPUs (Intel Xeon).", "LAK Fermi sheets at 295 K, with their orbits in a magnetic field, in our DFT code (6 atoms): 160 s on 16 vCPUs (Intel Xeon).", "LAK Fermi sheets at 0 K, with their orbits in a magnetic field, in our DFT code (6 atoms): 19 s on 16 vCPUs (AMD EPYC).", "HSE06 Fermi sheets at 295 K, with their orbits in a magnetic field, in our DFT code (6 atoms): 83 s on 16 vCPUs (AMD EPYC).", "HSE06 Fermi sheets at 0 K, with their orbits in a magnetic field, in our DFT code (6 atoms): 86 s on 16 vCPUs (Intel Xeon).", "r²SCAN with spin–orbit coupling Fermi sheets at 295 K, with their orbits in a magnetic field, in our DFT code (6 atoms): 80 s on 16 vCPUs (AMD EPYC).", "r²SCAN with spin–orbit coupling Fermi sheets at 0 K, with their orbits in a magnetic field, in our DFT code (6 atoms): 34 s on 16 vCPUs (AMD EPYC)."]}